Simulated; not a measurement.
{"formula": "Ba8PtSi2O14", "space_group": "C2/m", "property": "Seebeck coefficient against doping and temperature", "of": {"carriers": "holes"}, "method": {"name": "Boltzmann equation at a constant relaxation time, on r²SCAN's bands with spin–orbit coupling", "program": "The DFT code and BoltzTraP2 26.3.1", "known_error": "In our only tests with gaps over 1 eV in r²SCAN, on three oxides and TiCoSb, whose gaps reach 2.2 eV, it fell short of all 14 measured coefficients, typically by a third. Our checks add no k-points between the lines that a note describes, so a value can occasionally be off by several times what they show, above all where many bands cross near an edge, as in a supercell."}, "notes": ["Each mass is that of one parabolic band with as many holes and the same conductivity or Seebeck coefficient.", "The values without an axis are for grains of all orientations side by side. In so low a symmetry the axes are the conductivity's principal ones, which are found anew at each doping and temperature.", "While one sign of carrier conducts, the coefficient depends on how the relaxation time changes with energy, and not on its length. The second set of values has scattering in proportion to the density of states, which in doped crystals missed measurements by more, nearly always falling short, and sometimes had the wrong sign.", "The highest power factor is sought among the dopings of 10¹⁷ to 10²¹ per cm³ that give the coefficient the carriers' own sign, and leave the Fermi level within 0.5 eV of the gap.", "Doping only moves the Fermi level in the static crystal's bands, which is crude at 10²¹ per cm³. Phonon drag and polarons are left out, and whether the crystal can be so doped or so heated isn't calculated.", "The remaining notes are on the crystal's structure and ground state.", "In our tests on compounds of Rh, Ir, Pd, Pt or Au with oxygen or a halogen, the gap in r²SCAN was typically 30 to 50% narrower than HSE06's, which may itself be too wide."], "caution": "Some of these results are doubtful; see the notes after them.", "structure": {"cell": {"a": 20.067, "b": 5.995, "c": 7.517, "beta": 111.21}, "sites": [["Ba", "4i", 0.0942, 0, 0.4643], ["Ba", "4i", 0.1685, 0, 0.991], ["Ba", "4i", 0.3166, 0, 0.7008], ["Ba", "4i", 0.4775, 0, 0.1988], ["Pt", "2a", 0, 0, 0], ["Si", "4i", 0.3301, 0, 0.2913], ["O", "4i", 0.036, 0, 0.7694], ["O", "4i", 0.3296, 0, 0.0738], ["O", "4i", 0.4108, 0, 0.4535], ["O", "8j", 0.0782, 0.2284, 0.1362], ["O", "8j", 0.2114, 0.2764, 0.6779]], "relaxed_in": "r²SCAN", "starting_structure": "a guess, made by putting other elements into another crystal's structure, and relaxing or resizing it with learned potentials"}, "values": {"net_doping_per_cm3": [1e+18, 1e+19, 1e+20, 1e+21], "seebeck_coefficient_microvolt_per_K": {"300 K": [725, 527, 327, 111], "600 K": [730, 531, 331, 116], "900 K": [745, 546, 347, 139]}, "seebeck_coefficient_with_scattering_by_density_of_states_microvolt_per_K": {"300 K": [714, 515, 316, 102], "600 K": [729, 530, 331, 118], "900 K": [770, 572, 373, 178]}, "seebeck_coefficient_by_axis_microvolt_per_K": {"best conducting": {"300 K": [724, 526, 326, 109], "600 K": [729, 530, 330, 114], "900 K": [746, 547, 348, 140]}, "second": {"300 K": [730, 531, 331, 115], "600 K": [733, 534, 334, 119], "900 K": [749, 551, 352, 145]}, "third": {"300 K": [721, 522, 322, 106], "600 K": [726, 528, 328, 111], "900 K": [734, 535, 335, 122]}}, "conductivity_over_relaxation_time_1e18_per_ohm_m_s": {"300 K": [0.00036, 0.0036, 0.035, 0.28], "600 K": [0.00018, 0.0018, 0.018, 0.14], "900 K": [0.00012, 0.0012, 0.012, 0.099]}, "conductivity_over_relaxation_time_by_axis_1e18_per_ohm_m_s": {"best conducting": {"300 K": [0.00046, 0.0046, 0.045, 0.36], "600 K": [0.00023, 0.0023, 0.023, 0.18], "900 K": [0.00016, 0.0016, 0.015, 0.13]}, "second": {"300 K": [0.00039, 0.0039, 0.038, 0.31], "600 K": [0.0002, 0.002, 0.02, 0.16], "900 K": [0.00014, 0.0014, 0.014, 0.11]}, "third": {"300 K": [0.00022, 0.0022, 0.022, 0.17], "600 K": [0.00011, 0.0011, 0.011, 0.084], "900 K": [7.2e-05, 0.00072, 0.007, 0.057]}}, "fermi_level_below_the_valence_band_top_eV": {"300 K": [-0.2, -0.14, -0.08, -0.01], "600 K": [-0.41, -0.3, -0.18, -0.05], "900 K": [-0.63, -0.46, -0.28, -0.08]}, "conductivity_mass_in_electron_masses": {"300 K": [79, 79, 81, 100], "600 K": [160, 160, 160, 200], "900 K": [230, 230, 230, 290]}, "seebeck_mass_in_electron_masses": {"300 K": [6.0, 6.0, 5.9, 4.1], "600 K": [3.1, 3.1, 3.0, 2.1], "900 K": [2.3, 2.3, 2.3, 1.8]}, "highest_power_factor_over_relaxation_time_1e10_W_per_m_K2_s": {"300 K": 0.53, "600 K": 0.28, "900 K": 0.23}, "doping_at_that_power_factor_per_cm3": {"300 K": 4e+20, "600 K": 4e+20, "900 K": 5e+20}, "seebeck_coefficient_at_that_power_factor_microvolt_per_K": {"300 K": 206, "600 K": 207, "900 K": 207}, "gap_of_these_bands_eV": 2.58}, "ground_state": {"method": "r²SCAN", "program": "dft", "energy_above_hull_meV_per_atom": 0, "magnetic_order": "none"}, "notes_on_the_results": {"notes": ["The holes are so heavy that they may hop rather than move in bands, which the calculation assumes.", "The bands have a gap of 2.58 eV, against a gap of 2.67 eV without spin–orbit coupling.", "Within 0.3 eV of their top, the valence bands have maxima at the zone-boundary point k = (1, 0, −0.5) (one valley). Here k is in the reciprocal axes of the conventional cell. Valleys with a barrier of under 15 meV between them count as one. Where two bands cross, the interpolation can make the crossing look like a valley.", "The sums count the calculated bands' states within 1.2 eV of the band edges, with BoltzTraP2's limit on the Fermi function's argument (fd._FD_XMAX) set to 60. For the second set, our script finds the mean squared velocity at each energy in bins of 0.005 meV, on up to eight randomly shifted k-meshes.", "BoltzTraP2 interpolated the bands from 439 k-points that symmetry leaves distinct, and misses further points near the edges by about 1 meV. The crystal's lattice planes lie up to 9.4 Å apart, so each k-point near a band edge was put on a line of 16 across the zone, at right angles to those planes. As a check, the sums were repeated with lines of half as many, and with a Fourier series that is smoother from one line to the next, each time with other random shifts. That changes the given tables of Seebeck coefficients and conductivities by 1% or less, with a coefficient's size taken as at least 86 μV/K and at most 500.", "The remaining notes are on the crystal's structure and ground state.", "The crystal's relaxation began in space group C2 with 25 atoms in the primitive cell, and ended within 0.03 Å of the higher symmetry of space group C2/m."]}, "run_times": {"this_property": ["r²SCAN+SOC single point with band energies, 2 runs (25 atoms, 24 k-points): 32 s (bands at 31 k-points) and 76 s (bands at 98 k-points) on 16 vCPUs (AMD EPYC).", "r²SCAN+SOC single point with band energies, 2 runs (25 atoms, 24 k-points, bands at 178 k-points): 4.0 to 9.3 min each on 16 vCPUs (Intel Xeon).", "BoltzTraP2, band interpolation and Boltzmann transport, 3 runs (25 atoms, 9 bands): from 8 s (225 irreducible k-points) to 11 s (439 irreducible k-points) on 4 vCPUs (AMD EPYC), summing to 29 s.", "BoltzTraP2, band interpolation and search for valleys (25 atoms, 9 bands, 89 irreducible k-points): 3 s on 4 vCPUs (Intel Xeon).", "Together these used 4.1 vCPU-hours."]}}